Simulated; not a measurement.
{"formula": "AgCoF3", "space_group": "C2/m", "property": "altermagnetism and spin splitting", "method": {"name": "r²SCAN+U (U = 2.3 eV on Co)", "program": "dft", "known_error": "Its classing of a given order agreed with a second analysis for all 137 antiferromagnets in our tests, so it is as sure as the calculated order and structure."}, "notes": ["The remaining notes are on the crystal's structure and ground state.", "In our tests on five chlorides and bromides, the gap in r²SCAN with a U was up to 1.5 eV too narrow. We have tested no fluoride, whose gap may be several eV too narrow.", "r²SCAN+U can choose the wrong magnetic order, or give one to a crystal that really has none."], "caution": "The crystal's structure or ground state is in some doubt; see the notes after the results.", "values": {"is_altermagnet": false, "largest_spin_moment_within_a_sphere_μB": 2.61}, "structure": {"cell": {"a": 10.656, "b": 3.916, "c": 6.519, "beta": 100.81}, "sites": [["Ag", "4i", 0.1132, 0, 0.4138], ["Co", "4i", 0.3698, 0, 0.0842], ["F", "4i", 0.1662, 0, 0.9768], ["F", "4i", 0.3363, 0, 0.3726], ["F", "4i", 0.4386, 0, 0.8076]], "relaxed_in": "r²SCAN+U (U = 2.3 eV on Co)", "starting_structure": "a calculated one from the Alexandria database"}, "ground_state": {"method": "r²SCAN+U", "program": "dft", "energy_above_hull_meV_per_atom": 32, "magnetic_order": "antiferromagnetic"}, "notes_on_the_results": {"notes": ["In the calculated order, spins are opposed in all of the Co–Co pairs at 3.17 Å and in half at 3.24 Å. The real crystal's pattern can be another.", "It isn't an altermagnet, since a translation takes one spin's atoms to the other's, which makes the two spins' bands the same at every k-point. None of the orders that were searched is one.", "The remaining notes are on the crystal's structure and ground state.", "The crystal lies 32 meV per atom above another structure of this formula, one from our own calculations in space group C2/c."]}}